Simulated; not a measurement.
{"formula": "KPuCl5", "space_group": "C2/c", "property": "relaxed structure and formation energy", "method": {"name": "r²SCAN+rVV10", "program": "dft", "known_error": "On compounds of Pa to Cm in our tests, with or without rVV10, it missed over 50 measured formation enthalpies by 0.07 to 0.08 eV per atom and 147 volumes by 2.2% on average."}, "notes": ["A learned potential took the relaxation's first steps, and DFT finished it. No distortion of lower symmetry was looked for, except any that an order of spins or orbitals brings, so the crystal may be unstable against one.", "The values with spin–orbit coupling rest on a further run, with no atom moved and the spins started along c. All the others leave it out. With Pa to Cm we haven't tested the coupling's effect on the formation energy against measurement, and it can differ much between functionals and between programs.", "The hull is built from a list of measured and predicted phases of these elements, in the same method. Most of those were relaxed by a learned potential and then loosely by DFT, which in a few left the potential's cell as it was.", "In our tests the cohesive energies of Th to Cm missed by up to 1 eV per atom.", "The density takes Pu's mass number as 244.", "A label such as Cl1 counts that element's sites, in the structure's order.", "The formation energy is relative to bcc K, distorted δ-Pu (not its usual form, antiferromagnetic in r²SCAN+rVV10, unlike the real metal) and Cl₂ molecules.", "Our list of phases has no other structure of this formula, so none was compared.", "A partly filled 5f shell has several states in r²SCAN, and a calculation can end in one that is up to 0.1 eV per atom above the lowest, with another gap and another ranking of the magnetic orders.", "The moments on plutonium are the spins alone, without the orbital moment, which opposes the spin and is usually as large or larger. The real moments on plutonium, and their order, may be quite different, or they may vanish.", "Plutonium has no stable isotope, so this crystal is radioactive.", "r²SCAN+rVV10 can choose the wrong magnetic order, or give one to a crystal that really has none."], "caution": "Some of these results are doubtful; see the notes after them.", "structure": {"cell": {"a": 11.469, "b": 7.375, "c": 10.83, "beta": 114.19}, "sites": [["K", "4e", 0, 0.4902, 0.25], ["Pu", "4a", 0, 0, 0], ["Cl", "4e", 0, 0.0425, 0.25], ["Cl", "8f", 0.1093, 0.3094, 1.0267], ["Cl", "8f", 0.2086, 0.1679, 0.6249]], "relaxed_in": "r²SCAN+rVV10", "before_relaxation": {"source": "a calculated one from the Alexandria database", "space_group": "C2/c", "cell": {"a": 12.432, "b": 8.601, "c": 10.618, "beta": 114.29}, "sites": [["K", "4e", 0, 0.4577, 0.25], ["Pu", "4a", 0, 0, 0], ["Cl", "4e", 0, 0.0647, 0.25], ["Cl", "8f", 0.0528, 0.289, 0.9925], ["Cl", "8f", 0.2171, 0.0711, 0.6159]]}}, "values": {"formation_energy_eV_per_atom": -2.166, "energy_above_hull_meV_per_atom": 57, "cohesive_energy_eV_per_atom": 3.76, "band_gap_eV": 0.96, "gap_is_direct": false, "least_direct_gap_eV": 0.98, "density_g_per_cm3": 3.66, "volume_Å3_per_atom": 29.84, "magnetic_order": "ferromagnetic", "kind_of_order_is_decided_in_this_method": false, "net_moment_μB_per_formula_unit": 4.0, "formation_energy_with_spin_orbit_eV_per_atom": -2.183, "band_gap_with_spin_orbit_eV": 0.93, "dimensions_of_bonding": 3, "is_polar": false, "nearest_neighbours_Å": {"Pu–Cl": 2.54, "K–Cl": 3.11}, "neighbours": {"K": "7 Cl at 3.11 to 3.42 Å [3 more Cl at 4.07 Å]", "Pu": "6 Cl (2 at 2.54, 2 at 2.56 and 2 at 2.73 Å) [PuCl₆ octahedron, angles 85 to 95°]", "Cl1": "2 Pu at 2.73 Å (167° apart) and 1 K at 3.30 Å", "Cl2": "1 Pu at 2.56 Å and 2 K at 3.11 and 3.42 Å", "Cl3": "1 Pu at 2.54 Å and 1 K at 3.26 Å"}, "lowest_mixture_of_other_formulas": [{"formula": "K2PuCl6", "space_group": "P2_1/c", "share_of_atoms": 0.643, "formation_energy_eV_per_atom": -2.264, "structure_is_from": "Alexandria"}, {"formula": "PuCl4", "space_group": "C2/c", "share_of_atoms": 0.357, "formation_energy_eV_per_atom": -2.151, "structure_is_by_analogy": true}], "energy_above_that_mixture_meV_per_atom": 57}, "notes_on_the_results": {"notes": ["Another state ties with parallel spins, which are shown by convention.", "The crystal's relaxation moved far from the starting structure.", "Through its 6 Cl, Pu shares corners with 2 Pu (Pu–Cl–Pu 167°). That count leaves out K.", "The magnetic order is undecided, since the lowest states are too close to rank with confidence.", "The gap depends on the order: in r²SCAN+rVV10 and on the same k-points, another state, with opposed spins and no net moment, has a gap that is 0.12 eV wider.", "The band gap is indirect, from Γ to the zone-boundary point k = (1, 0, 0). Both edges of the gap belong to the majority spin. The least direct gap within one spin lies at Γ. r²SCAN puts the filled 5f levels of plutonium too high and the empty ones too low, so the real gap may be much wider than r²SCAN's, as it was by 1.5 to 2 eV in our tests of three dioxides. Here k is in the reciprocal axes of the conventional cell."]}, "run_times": {"relaxation_and_ground_state": ["The learned potential PET-OMat, first guess at the structure, which DFT may not use (14 atoms): 12 s on 4 vCPUs (AMD EPYC).", "r²SCAN+rVV10 single point (14 atoms, 18 k-points, spin-polarised): 8.8 min on 4 vCPUs (Intel Xeon).", "r²SCAN+rVV10 single point, 24 runs (spin-polarised): from 22 s (14 atoms, 60 k-points, light settings) to 10 min (28 atoms, 64 k-points) on 16 vCPUs, summing to 54 min.", "r²SCAN+rVV10 single point (56 atoms, 32 k-points, spin-polarised): 13 min on 32 vCPUs (Intel Xeon).", "r²SCAN+rVV10 relaxation, with its SCF unconverged, 3 runs (spin-polarised): from 2.2 min (28 atoms, 15 k-points) to 8.9 min (28 atoms, 64 k-points) on 16 vCPUs, summing to 13 min.", "r²SCAN+rVV10 relaxation, 6 runs (spin-polarised): from 53 s (14 atoms, 48 k-points, 2 steps) to 28 min (28 atoms, 15 k-points, 12 steps) on 16 vCPUs, summing to 83 min.", "r²SCAN+rVV10 relaxation (28 atoms, 64 k-points, spin-polarised, 9 steps): 32 min on 32 vCPUs (Intel Xeon).", "r²SCAN+rVV10 single point with band energies, 3 runs (14 atoms, spin-polarised): from 76 s (30 k-points, bands at 15 k-points) to 6.7 min (128 k-points, bands at 106 k-points) on 16 vCPUs, summing to 10 min.", "r²SCAN+rVV10+SOC single point with band energies (14 atoms, 30 k-points, bands at 15 k-points): 7.5 min on 16 vCPUs (Intel Xeon).", "Together these used 70 vCPU-hours."]}}